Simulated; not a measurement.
{"material": "amorphous Si oxynitride with 15% N", "nominal_atomic_percent": {"N": 9.76, "O": 55.28, "Si": 34.96}, "how_its_cells_were_made": "The learned potential PET-MAD-S 1.6 cooled 6 melts of about 102 atoms (starting temperature 3900 to 4500 K) at 86 to 99 K/ps, with its pressure corrected to DFT's, to 45% of their starting temperature, and then to 300 K in a few ps. VASP, in r²SCAN+rVV10 without spin, then relaxed each glass's atoms and volume at 0 K. Springs kept the hot anions from pairing. So fast a quench leaves more disorder than a real glass has, and the composition may really crystallise or unmix.", "cell": "Number 4 of 6. One cell's values scatter about the glass's.", "atoms_in_the_cell": {"N": 10, "O": 57, "Si": 36}, "structure": {"method": "A learned potential's quench, last relaxed in r²SCAN+rVV10 by our DFT code.", "cubic_cell_side_angstrom": 11.1, "positions_angstrom": {"N": [[4.54, 8.98, 5.86], [0.52, 7.68, 4.03], [7.76, 0.34, 4.28], [9.55, 3.33, 9.26], [10.63, 10.47, 4.43], [3.15, 2.15, 1.59], [2.25, 10.78, 5.62], [6.37, 2.4, 4.17], [3.36, 1.43, 7.42], [0.85, 9.24, 2.1]], "O": [[7.6, 10.58, 0.96], [6.67, 8.25, 1.55], [2.79, 4.66, 0.84], [6.64, 4.01, 10.86], [1.89, 10.64, 9.04], [0.47, 1.7, 5.36], [0.67, 3.09, 0.29], [3.21, 10.62, 1.12], [10.9, 10.72, 6.99], [4.78, 6.4, 1.27], [6.71, 7.13, 5.91], [11.0, 6.66, 6.45], [6.42, 6.48, 3.48], [8.57, 9.82, 6.11], [9.06, 5.3, 7.3], [5.47, 1.01, 0.46], [6.21, 9.25, 10.35], [4.78, 3.08, 9.09], [4.56, 10.5, 8.73], [10.68, 4.3, 5.44], [9.37, 4.18, 0.64], [0.06, 7.68, 9.78], [5.65, 0.16, 2.8], [4.87, 5.58, 9.48], [5.43, 2.91, 6.57], [2.24, 5.92, 5.36], [8.73, 8.46, 10.89], [1.45, 3.3, 2.84], [0.95, 0.4, 0.39], [7.1, 4.62, 5.26], [4.03, 8.03, 9.29], [0.28, 5.21, 10.14], [6.98, 4.24, 8.33], [7.68, 1.8, 1.98], [2.23, 6.25, 8.68], [6.15, 8.4, 7.96], [9.31, 8.89, 8.32], [8.42, 5.66, 9.89], [8.87, 0.48, 8.3], [9.62, 2.36, 6.83], [8.92, 6.26, 4.82], [1.58, 0.56, 2.97], [2.5, 6.74, 2.46], [3.14, 2.04, 4.58], [3.34, 1.26, 10.16], [10.56, 10.15, 10.1], [7.47, 5.85, 1.31], [0.09, 1.41, 9.11], [3.23, 4.16, 7.15], [1.91, 8.31, 6.26], [4.93, 0.41, 5.4], [4.33, 6.47, 7.06], [4.57, 4.69, 4.94], [2.28, 6.96, 11.07], [2.94, 8.89, 3.8], [9.32, 2.58, 4.12], [9.09, 8.98, 3.42]], "Si": [[1.63, 10.71, 1.63], [3.83, 6.55, 8.7], [6.26, 6.74, 1.9], [10.76, 9.07, 3.44], [7.3, 6.15, 4.79], [5.82, 4.24, 9.48], [10.31, 2.73, 5.41], [1.96, 3.36, 1.26], [3.28, 0.38, 8.81], [7.35, 9.11, 0.37], [3.41, 0.9, 5.76], [3.17, 6.2, 1.11], [1.82, 8.09, 2.98], [9.8, 1.85, 8.38], [10.56, 3.89, 10.63], [9.39, 10.25, 7.44], [1.18, 6.53, 9.93], [2.37, 1.97, 3.15], [3.54, 5.29, 6.04], [5.24, 9.09, 9.09], [5.84, 3.63, 5.19], [6.04, 0.68, 4.3], [7.98, 4.89, 0.17], [3.0, 9.22, 5.42], [0.64, 0.11, 9.92], [8.91, 10.21, 4.56], [5.49, 7.92, 6.55], [6.61, 0.62, 1.54], [1.12, 7.12, 5.53], [7.95, 1.93, 3.6], [9.88, 5.61, 5.96], [3.84, 0.96, 0.58], [4.18, 2.9, 7.6], [9.93, 8.72, 9.8], [8.54, 4.61, 8.63], [0.56, 0.06, 5.6]]}}, "density": {"method": "The volume that VASP's r²SCAN+rVV10 gave after the learned potential's quench.", "known_error": "It was 4% from the measured density (root mean square) in 45 oxide glasses and dense films.", "g_per_cm3": 2.5}, "thermal_conductivity": {"method": "Calculated by the harmonic theory of Allen and Feldman, in r²SCAN+rVV10 without spin, by our plane-wave PAW DFT code. That relaxed the cell's atoms again at its volume, to 0.003 eV/Å, and found its force constants by perturbation theory, at 500 eV and Γ. They were interpolated to 4×4×4 wavevectors, with the long-ranged forces of the Born charges. A mode's diffusivity sums its couplings to the others by the heat flux, and we gave that sum's delta function a Gaussian's standard deviation of 1.6 meV, which is four spacings of the lower half of the modes. The modes have Bose–Einstein statistics, and the structure is frozen at every temperature. Anharmonicity, the long free paths of sound waves, any electrons' heat and a film's interfaces are left out.", "known_error": "It usually reads low, and it failed its check on films. For about 55 bulk oxide glasses at room temperature, it gave a median 0.8 of the measured value, and 0.65 to 1.1 for eight in ten. About a quarter of those were measured as diffusivities, which we multiplied by our own heat capacities. For 19 oxide and nitride films the median was 0.8 too, but that range was 0.5 to 1.6, and it predicted the changes between one laboratory's films no better than assuming none. In–Zn and In–Ga–Zn oxides read 0.45 to 0.75, and no oxide of Hf or Zr could be checked. Other temperatures are nearly unchecked, and the cold values can be much lower still, as Si₃N₄'s was at 100 K.", "at_300_k_w_per_m_k": 0.988, "along_x_y_and_z_at_300_k_w_per_m_k": [1.06, 0.993, 0.911], "by_temperature_w_per_m_k": {"100 K": 0.446, "150 K": 0.648, "200 K": 0.794, "250 K": 0.904, "300 K": 0.988, "400 K": 1.11, "500 K": 1.18, "600 K": 1.23}}, "dielectric_response": {"method": "Perturbation theory in r²SCAN+rVV10 by our DFT code, on a shifted 2×2×2 mesh, with the ions' part from the harmonic modes at Γ. One soft mode can dominate that part in a cell.", "known_error": "These weren't themselves checked against measurements. In 356 oxide cells both constants were a median 2% above those of a method in VASP, whose static constant erred by about 25% against measured oxides. That one was 1.6 to 1.8 times too high for five of nine films with much La or Zr, and only 0.4 to 0.6 of the four highest measured constants, those of Nb₂O₅, SrTa₂O₆, LaLuO₃ and a bismuth borate.", "electronic_dielectric_constant": 2.48, "static_dielectric_constant": 4.62, "mean_born_charges_e": {"N": -1.98, "O": -1.67, "Si": 3.2}}, "run_times": ["r²SCAN+rVV10 relaxation, perturbation theory with a field and Allen–Feldman sums in our DFT code (103 atoms): 405 s on 16 vCPUs (AMD EPYC)."]}